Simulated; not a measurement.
{"material": "amorphous Al₀.₈Si₀.₂O₁.₆ on Si", "family": "amorphous insulators on silicon, germanium and other cubic channels", "design": {"channel": "Si", "host": "Al", "guest": "Si", "share": 0.2, "nitrogen": 0}, "what": "one cell of amorphous Al₀.₈Si₀.₂O₁.₆", "formula": "Al36O72Si9", "method": "Quenched from the melt with the learned potential PET-MAD, which also gave the vibrations, and relaxed with its cell in r²SCAN (our DFT code). The gap with vibrations is from one snapshot, so its difference from the gap at rest is noisy. A gap is at Γ. It passes over one filled level for every 20 anions, and up to as many empty ones that are spread over fewer than ten atoms. Our DFT code is version 0.2.0, and VASP is version 6.6.1, in our patched build r10. PET-MAD gives forces in two ways, as the gradient of its energy and by a quicker direct prediction, which needn't agree with it. This cell was quenched with the gradient, and the glasses in the method's own check against measurements with the direct forces. The optical permittivity is from r²SCAN in VASP.", "check_against_measurements": {"summary": "This method failed its check, against internal photoemission from one group on 12 channels and photoemission from seven groups on silicon. Between channels, a change in the insulator's conduction edge over the channel's valence edge was 0.68 eV off (root mean square), where 0.5 was allowed and predicting no change gives 0.70. A change of insulator was 0.69 eV off for electrons, against 0.64, and 0.87 for holes, against 0.92. Without silica, both were about twice as far off as predicting no change. Against internal photoemission, the conduction edges of insulators other than silica lay 0.5 eV too low on silicon, on average, and 0.5 eV too high on germanium. Barriers for holes were 0.7 eV too high on average, and Al₂O₃'s and HfO₂'s on silicon 0.9 to 2.3 eV too high. Nine of the alloy channels weren't compared, SiGe among them. The channel's gap, which the barrier for electrons subtracts, is unchecked, as are the density, the permittivity and the bonds.", "properties": {}}, "caveats": ["By our own rule, a cell is partly crystallised if its cations' strongest Bragg peak is over half a perfect crystal's. Glassy ones have 0.15 to 0.4 of it, and some lie between.", "The hybrid's gaps of these glasses can miss those of real films by about 2 eV either way. Silica's is 9.9 eV against a measured 8.9 (Afanas'ev and Stesmans, 2000)."], "quench_ps": 13.8, "partly_crystallised": false, "density_g_cm3": 2.683, "optical_permittivity_zz": 2.466, "gap_ev": {"r2scan": 4.769, "hse06": 5.86, "dielectric_dependent_pbe0": 8.199, "dielectric_dependent_pbe0_with_vibrations": 7.726}, "cations": {"Al": {"anions_around": 4.417, "median_bond_angstrom": 1.802}, "Si": {"anions_around": 4.0, "median_bond_angstrom": 1.614}}, "largest_force_left_ev_angstrom": 0.023, "structure_from_learned_potential": {"lattice_angstrom": [[11.388, 0.0, 0.0], [0.0, 11.388, 0.0], [0.0, 0.0, 11.388]], "sites_fractional": [["O", 0.7431, 0.3702, 0.2576], ["O", 0.0719, 0.0693, 0.8884], ["O", 0.384, 0.3458, 0.5383], ["O", 0.8307, 0.145, 0.9324], ["O", 0.6553, 0.1804, 0.3728], ["O", 0.3395, 0.4515, 0.0197], ["O", 0.3243, 0.0705, 0.8944], ["Al", 0.5442, 0.6546, 0.5366], ["O", 0.343, 0.4668, 0.2758], ["O", 0.838, 0.6772, 0.3761], ["O", 0.4765, 0.9424, 0.0156], ["O", 0.6667, 0.9532, 0.7249], ["O", 0.9395, 0.3859, 0.9306], ["O", 0.5218, 0.5214, 0.6128], ["Al", 0.7964, 0.5754, 0.6779], ["O", 0.6831, 0.6117, 0.2288], ["Al", 0.0562, 0.7221, 0.6546], ["Al", 0.2898, 0.1517, 0.3098], ["O", 0.2173, 0.6757, 0.6236], ["Si", 0.7028, 0.3117, 0.3747], ["O", 0.0858, 0.8787, 0.6921], ["Al", 0.9384, 0.3918, 0.5243], ["Si", 0.5112, 0.3993, 0.5472], ["Al", 0.8478, 0.8381, 0.0041], ["Al", 0.7602, 0.2841, 0.6436], ["O", 0.4823, 0.389, 0.868], ["Al", 0.0125, 0.9422, 0.815], ["O", 0.9352, 0.0517, 0.5675], ["O", 0.6248, 0.5326, 0.0105], ["Al", 0.7313, 0.0229, 0.8639], ["Al", 0.9505, 0.8963, 0.2026], ["Al", 0.2554, 0.4834, 0.1454], ["O", 0.0328, 0.2703, 0.529], ["O", 0.2545, 0.7595, 0.3794], ["Si", 0.0074, 0.1659, 0.6188], ["Si", 0.5521, 0.1081, 0.3067], ["Al", 0.494, 0.4496, 0.0144], ["O", 0.901, 0.941, 0.3321], ["O", 0.7176, 0.9268, 0.9847], ["O", 0.5429, 0.3969, 0.1532], ["Al", 0.9696, 0.6783, 0.8795], ["O", 0.9198, 0.2256, 0.7169], ["Al", 0.1894, 0.8908, 0.3255], ["O", 0.5646, 0.0932, 0.8552], ["O", 0.5674, 0.7275, 0.8501], ["Al", 0.3133, 0.3746, 0.8668], ["O", 0.4465, 0.1086, 0.6226], ["O", 0.8119, 0.6971, 0.9317], ["O", 0.7042, 0.6554, 0.5807], ["Al", 0.6743, 0.6358, 0.9038], ["Al", 0.3304, 0.2219, 0.6082], ["Al", 0.8459, 0.6397, 0.2213], ["Al", 0.3228, 0.7464, 0.5272], ["O", 0.4638, 0.7535, 0.6294], ["O", 0.0063, 0.6194, 0.2586], ["O", 0.6357, 0.8304, 0.1918], ["O", 0.5997, 0.3271, 0.6342], ["Al", 0.6081, 0.4059, 0.777], ["O", 0.2076, 0.2704, 0.9573], ["O", 0.2325, 0.2438, 0.1998], ["Al", 0.9527, 0.9173, 0.4697], ["Al", 0.2063, 0.1501, 0.8477], ["O", 0.0097, 0.5133, 0.4818], ["O", 0.0289, 0.1982, 0.0937], ["O", 0.1097, 0.6662, 0.8021], ["O", 0.5952, 0.0693, 0.1815], ["Al", 0.3398, 0.6395, 0.3079], ["Al", 0.4618, 0.3682, 0.2816], ["O", 0.9226, 0.9728, 0.0749], ["O", 0.983, 0.8299, 0.9145], ["O", 0.6066, 0.7415, 0.4061], ["O", 0.0106, 0.7579, 0.5081], ["O", 0.262, 0.4917, 0.7848], ["Si", 0.1466, 0.2711, 0.0912], ["O", 0.408, 0.6341, 0.4532], ["Al", 0.975, 0.4733, 0.0482], ["O", 0.2313, 0.6304, 0.1793], ["Al", 0.1657, 0.9673, 0.5893], ["O", 0.3426, 0.7067, 0.8184], ["O", 0.8679, 0.9815, 0.7809], ["Si", 0.4609, 0.7747, 0.774], ["O", 0.6934, 0.5358, 0.7877], ["O", 0.7235, 0.306, 0.8017], ["O", 0.0333, 0.6176, 0.0179], ["Si", 0.5902, 0.7191, 0.2607], ["O", 0.9184, 0.6626, 0.7214], ["Al", 0.6039, 0.9428, 0.0966], ["O", 0.1069, 0.9515, 0.4483], ["O", 0.5042, 0.0111, 0.3975], ["Al", 0.7493, 0.7551, 0.4719], ["O", 0.4395, 0.9139, 0.7866], ["Al", 0.3936, 0.0247, 0.4983], ["O", 0.1147, 0.4136, 0.1128], ["O", 0.7986, 0.3164, 0.4789], ["O", 0.2786, 0.0048, 0.2862], ["O", 0.7133, 0.1341, 0.6287], ["O", 0.809, 0.8796, 0.5358], ["O", 0.8445, 0.4319, 0.6439], ["Al", 0.9852, 0.6405, 0.4106], ["Al", 0.8623, 0.2792, 0.8585], ["Al", 0.7951, 0.9947, 0.6399], ["Al", 0.0911, 0.6893, 0.1511], ["O", 0.2844, 0.257, 0.7538], ["Al", 0.5795, 0.0785, 0.6959], ["O", 0.8454, 0.5127, 0.1232], ["O", 0.5698, 0.39, 0.4088], ["Si", 0.2407, 0.6268, 0.7627], ["O", 0.135, 0.1059, 0.6653], ["O", 0.876, 0.7713, 0.1437], ["O", 0.2875, 0.1425, 0.4738], ["Si", 0.4481, 0.0066, 0.8962], ["Al", 0.9617, 0.0988, 0.0036], ["O", 0.0976, 0.8387, 0.2059], ["O", 0.4409, 0.2111, 0.2956], ["Al", 0.6915, 0.4741, 0.1515], ["O", 0.3079, 0.9091, 0.5575], ["O", 0.462, 0.6786, 0.2257]]}, "structure_after_r2scan": {"lattice_angstrom": [[11.275, -0.023, -0.021], [-0.023, 11.563, -0.073], [-0.021, -0.073, 11.282]], "sites_fractional": [["O", 0.7467, 0.3756, 0.2569], ["O", 0.0688, 0.0694, 0.8904], ["O", 0.3836, 0.3443, 0.5359], ["O", 0.8259, 0.143, 0.9347], ["O", 0.6601, 0.1843, 0.3668], ["O", 0.3366, 0.4498, 0.0183], ["O", 0.3209, 0.0715, 0.8905], ["Al", 0.5446, 0.6524, 0.5366], ["O", 0.3436, 0.4645, 0.2758], ["O", 0.8388, 0.6801, 0.376], ["O", 0.4705, 0.9435, 0.0177], ["O", 0.6621, 0.9577, 0.721], ["O", 0.9399, 0.3814, 0.9338], ["O", 0.5216, 0.5207, 0.61], ["Al", 0.7982, 0.5734, 0.6776], ["O", 0.683, 0.6135, 0.2277], ["Al", 0.0584, 0.7246, 0.6566], ["Al", 0.29, 0.1496, 0.3068], ["O", 0.2196, 0.6778, 0.624], ["Si", 0.7066, 0.314, 0.3723], ["O", 0.087, 0.8798, 0.6944], ["Al", 0.9425, 0.3916, 0.5266], ["Si", 0.5114, 0.3992, 0.545], ["Al", 0.8459, 0.837, 0.0031], ["Al", 0.7619, 0.2849, 0.6439], ["O", 0.4799, 0.3886, 0.865], ["Al", 0.011, 0.9418, 0.8175], ["O", 0.9357, 0.0524, 0.5676], ["O", 0.6217, 0.5331, 0.0095], ["Al", 0.7284, 0.0207, 0.8649], ["Al", 0.9518, 0.8956, 0.2022], ["Al", 0.2542, 0.4822, 0.1465], ["O", 0.0359, 0.2704, 0.533], ["O", 0.2577, 0.7619, 0.379], ["Si", 0.0081, 0.1658, 0.62], ["Si", 0.5549, 0.1099, 0.3045], ["Al", 0.4922, 0.4475, 0.0128], ["O", 0.9019, 0.9422, 0.3319], ["O", 0.715, 0.9238, 0.9836], ["O", 0.5436, 0.3951, 0.1509], ["Al", 0.9709, 0.6789, 0.8807], ["O", 0.9199, 0.2249, 0.7194], ["Al", 0.1924, 0.8904, 0.3258], ["O", 0.5622, 0.0907, 0.8582], ["O", 0.5735, 0.7319, 0.8501], ["Al", 0.3085, 0.3755, 0.8643], ["O", 0.4443, 0.1119, 0.6238], ["O", 0.8124, 0.6956, 0.9323], ["O", 0.7061, 0.6537, 0.5805], ["Al", 0.6737, 0.6348, 0.9041], ["Al", 0.3286, 0.2235, 0.6062], ["Al", 0.8466, 0.6421, 0.2198], ["Al", 0.3257, 0.7488, 0.5275], ["O", 0.4658, 0.753, 0.6298], ["O", 0.0075, 0.6207, 0.2588], ["O", 0.6329, 0.8296, 0.1912], ["O", 0.601, 0.3292, 0.6324], ["Al", 0.6087, 0.406, 0.777], ["O", 0.2023, 0.2704, 0.9561], ["O", 0.2314, 0.2412, 0.1989], ["Al", 0.9534, 0.9169, 0.4701], ["Al", 0.2027, 0.1512, 0.8448], ["O", 0.0082, 0.5139, 0.4818], ["O", 0.0237, 0.1989, 0.0972], ["O", 0.1133, 0.671, 0.8049], ["O", 0.5983, 0.0675, 0.1793], ["Al", 0.3396, 0.6391, 0.308], ["Al", 0.4611, 0.3654, 0.2792], ["O", 0.9224, 0.9714, 0.0749], ["O", 0.982, 0.8291, 0.9139], ["O", 0.606, 0.7417, 0.4068], ["O", 0.0122, 0.7582, 0.5092], ["O", 0.2564, 0.4914, 0.7826], ["Si", 0.1427, 0.2712, 0.0915], ["O", 0.4071, 0.6336, 0.4532], ["Al", 0.9753, 0.4739, 0.0482], ["O", 0.2321, 0.6275, 0.1802], ["Al", 0.1677, 0.9666, 0.5926], ["O", 0.3489, 0.6995, 0.8212], ["O", 0.8657, 0.9804, 0.7815], ["Si", 0.4629, 0.7742, 0.7758], ["O", 0.6925, 0.5354, 0.7866], ["O", 0.723, 0.3072, 0.8038], ["O", 0.035, 0.6158, 0.0176], ["Si", 0.5895, 0.7192, 0.2599], ["O", 0.9206, 0.661, 0.7213], ["Al", 0.6012, 0.9402, 0.0965], ["O", 0.1088, 0.9501, 0.4499], ["O", 0.5085, 0.0166, 0.3984], ["Al", 0.7497, 0.7551, 0.4744], ["O", 0.4343, 0.9099, 0.789], ["Al", 0.3937, 0.0272, 0.4967], ["O", 0.1128, 0.4121, 0.116], ["O", 0.8025, 0.3159, 0.4785], ["O", 0.281, 0.0037, 0.2857], ["O", 0.7138, 0.1369, 0.6296], ["O", 0.8094, 0.88, 0.537], ["O", 0.8465, 0.4314, 0.6461], ["Al", 0.986, 0.6402, 0.4122], ["Al", 0.8607, 0.2754, 0.8626], ["Al", 0.7935, 0.9973, 0.6389], ["Al", 0.0931, 0.6891, 0.1515], ["O", 0.2815, 0.2591, 0.7525], ["Al", 0.5786, 0.0839, 0.6968], ["O", 0.8451, 0.5161, 0.1212], ["O", 0.571, 0.3887, 0.4065], ["Si", 0.2423, 0.6259, 0.7627], ["O", 0.1362, 0.1052, 0.6676], ["O", 0.8767, 0.7719, 0.1433], ["O", 0.2871, 0.1428, 0.4712], ["Si", 0.4437, 0.0056, 0.8966], ["Al", 0.9581, 0.0978, 0.0069], ["O", 0.0995, 0.8371, 0.2056], ["O", 0.4423, 0.21, 0.2922], ["Al", 0.6915, 0.4761, 0.1509], ["O", 0.311, 0.9111, 0.5572], ["O", 0.461, 0.6767, 0.2236]]}, "run_times": ["r²SCAN and HSE06 on the channel's crystal in our DFT code (8 atoms): 26 s on 16 vCPUs (Intel Xeon).", "melt and quench of the insulator on the channel with PET-MAD, 10 runs (234 atoms): 831 to 1,575 s each on 16 vCPUs (AMD EPYC, Intel Xeon).", "r²SCAN relaxation of the stack in our DFT code, 10 runs (234 atoms): 92 to 159 s each on 16 vCPUs (AMD EPYC, Intel Xeon).", "melt, quench and vibrations of the glass with PET-MAD, on its energy's gradient, 6 runs (117 atoms): 5,749 to 5,872 s each on 4 vCPUs (AMD EPYC).", "r²SCAN relaxation of the glass in our DFT code, 6 runs (117 atoms): 71 to 146 s each on 16 vCPUs (AMD EPYC).", "levels of the glass in our DFT code, once with HSE06 and twice with dielectric-dependent PBE0, 6 runs (117 atoms): 137 to 496 s each on 16 vCPUs (AMD EPYC, Intel Xeon)."]}